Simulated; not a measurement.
{"material": "amorphous Co₃₄Fe₂₉B₂₄Ta₁₃", "nominal_atomic_percent": {"B": 24.0, "Co": 34.0, "Fe": 29.0, "Ta": 13.0}, "how_its_cells_were_made": "The learned potential PET-OMat-S 1.0 cooled 4 melts of about 100 atoms (starting temperature 3400 to 3800 K) at 93 to 100 K/ps, with its pressure corrected to DFT's, to 45% of their starting temperature, and then to 300 K in a few ps. VASP, in r²SCAN at one k-point, with collinear spin from a ferromagnetic start, then relaxed each glass's atoms and volume at 0 K. So fast a quench leaves more disorder than a real glass has, and the composition may really crystallise or unmix.", "cell": "Number 1 of 4. One cell's values scatter about the glass's.", "atoms_in_the_cell": {"B": 24, "Co": 33, "Fe": 29, "Ta": 13}, "structure": {"method": "A learned potential's quench, relaxed in r²SCAN by VASP.", "cubic_cell_side_angstrom": 10.189, "positions_angstrom": {"B": [[4.43, 3.96, 2.28], [9.98, 1.65, 2.68], [0.99, 8.86, 3.77], [3.95, 10.07, 8.61], [7.7, 4.26, 3.23], [8.22, 5.12, 6.8], [2.36, 5.03, 5.95], [0.85, 4.93, 1.86], [9.21, 3.89, 5.9], [5.0, 3.48, 7.7], [3.39, 5.83, 4.75], [5.92, 0.09, 6.17], [5.91, 6.53, 2.21], [0.57, 4.91, 8.81], [5.1, 3.22, 5.74], [9.29, 2.18, 0.01], [7.22, 9.76, 0.48], [6.6, 2.77, 8.21], [1.68, 0.83, 8.79], [0.77, 7.71, 6.79], [8.45, 9.95, 9.35], [8.79, 9.82, 5.84], [8.21, 1.22, 3.03], [1.06, 1.56, 7.21]], "Co": [[6.46, 0.71, 2.07], [8.98, 0.47, 1.21], [6.57, 6.11, 5.91], [6.36, 4.62, 1.79], [8.9, 5.69, 8.83], [7.34, 0.85, 4.87], [4.38, 9.09, 6.86], [2.95, 9.52, 4.32], [1.35, 2.97, 8.73], [4.4, 1.3, 5.16], [4.3, 6.1, 1.13], [2.79, 7.06, 6.94], [8.35, 5.27, 4.74], [4.23, 7.42, 3.16], [0.68, 6.7, 2.78], [10.16, 3.97, 0.36], [1.1, 1.67, 0.53], [8.97, 2.83, 4.11], [7.51, 3.97, 10.02], [1.13, 3.07, 2.57], [0.03, 5.78, 6.68], [5.17, 0.34, 0.11], [2.83, 0.67, 6.92], [4.43, 5.03, 6.28], [7.72, 7.13, 7.66], [2.77, 10.11, 0.16], [7.19, 3.12, 6.1], [1.0, 6.92, 8.67], [7.08, 8.71, 5.93], [9.89, 0.99, 8.71], [6.05, 8.37, 1.39], [1.96, 9.02, 8.02], [4.6, 7.41, 5.37]], "Fe": [[9.28, 8.87, 7.65], [2.02, 6.14, 0.48], [9.92, 6.34, 0.58], [1.0, 3.51, 6.37], [6.62, 7.4, 3.98], [7.69, 0.8, 7.38], [0.92, 9.59, 5.89], [6.54, 4.83, 7.97], [5.21, 6.87, 7.69], [5.29, 5.24, 3.89], [4.14, 9.54, 2.05], [9.65, 0.13, 4.03], [1.88, 7.22, 4.8], [7.74, 9.2, 3.06], [2.24, 8.13, 2.02], [2.72, 3.84, 0.91], [4.91, 4.41, 9.74], [1.33, 0.19, 2.32], [5.26, 1.34, 7.56], [8.3, 2.89, 1.72], [9.8, 8.56, 2.18], [9.49, 1.58, 6.12], [3.21, 2.92, 6.69], [7.31, 1.5, 9.73], [2.79, 5.39, 2.76], [5.56, 2.62, 0.94], [8.42, 8.07, 0.01], [3.42, 3.63, 4.33], [5.42, 9.6, 4.14]], "Ta": [[6.32, 9.14, 8.54], [3.5, 1.72, 2.33], [2.86, 4.98, 8.36], [8.23, 6.4, 2.37], [3.74, 7.91, 9.6], [3.65, 2.16, 9.32], [8.99, 3.3, 8.1], [0.59, 4.81, 4.28], [9.35, 7.66, 4.96], [6.06, 2.69, 3.63], [6.56, 6.44, 10.01], [1.56, 1.7, 4.69], [0.59, 9.08, 10.08]]}}, "density": {"method": "The volume that VASP's r²SCAN gave after the learned potential's quench.", "known_error": "Against 31 measured amorphous metals it was 3% high on average, and its root-mean-square error in a change was 9%.", "g_per_cm3": 9.7}}